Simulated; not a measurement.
{"formula": "AgAu9Sn2", "space_group": "P-1", "property": "relaxed structure and formation energy", "method": {"name": "r²SCAN", "program": "dft", "known_error": "On alloys and other crystals with few anions or none in our tests, it missed measured formation enthalpies by 0.05 eV per atom and volumes by 1.5% on average. Its competing phases and elements may have used any of our builds. Put on one zero, their energies agreed within 0.13 meV per atom in nine of ten, but about one magnetic run in fifty ended in another state."}, "notes": ["The values with spin–orbit coupling rest on a further run, with no atom moved. All the others leave it out.", "The hull is built from a list of measured and predicted phases of these elements, in the same method. Most of those were relaxed by a learned potential and then loosely by DFT, which in a few left the potential's cell as it was.", "In our tests the cohesive energies of 22 transition metals missed by 0.4 eV per atom on average, and a compound carries its elements' errors in proportion.", "The states at the Fermi level are averaged over about 0.1 eV.", "A label such as Au1 counts that element's sites, in the structure's order.", "The formation energy is relative to fcc Ag, fcc Au and grey Sn.", "Our list of phases has no other structure of this formula, so none was compared.", "r²SCAN puts grey tin, the reference for Sn, about 0.1 eV per atom too far below white tin, the metal (against the real difference in Mehl et al., arXiv:2010.07168). So a metal's formation energy can be about 0.1 eV too high for each Sn atom, as our fit to measured intermetallics also finds, with a wide scatter. That changes its energy above the hull only where elemental Sn is a competing phase."], "structure": {"cell": {"a": 5.455, "b": 6.85, "c": 7.326, "alpha": 67.15, "beta": 85.86, "gamma": 76.98}, "sites": [["Ag", "1a", 0, 0, 0], ["Au", "1d", 0.5, 0, 0], ["Au", "2i", 0.1383, 0.4067, 0.828], ["Au", "2i", 0.2018, 0.194, 0.2363], ["Au", "2i", 0.2239, 0.7715, 0.5062], ["Au", "2i", 0.2832, 0.0998, 0.6346], ["Sn", "2i", 0.3707, 0.5437, 0.2668]], "relaxed_in": "r²SCAN", "before_relaxation": {"source": "a calculated one from the Alexandria database", "space_group": "P-1", "cell": {"a": 5.452, "b": 6.697, "c": 7.499, "alpha": 69.19, "beta": 87.51, "gamma": 79.42}, "sites": [["Ag", "1a", 0, 0, 0], ["Au", "1d", 0.5, 0, 0], ["Au", "2i", 0.1339, 0.4185, 0.855], ["Au", "2i", 0.2129, 0.1776, 0.2507], ["Au", "2i", 0.2298, 0.7649, 0.5276], ["Au", "2i", 0.2725, 0.1275, 0.6364], ["Sn", "2i", 0.3689, 0.563, 0.2637]]}}, "values": {"formation_energy_eV_per_atom": 0.02, "energy_above_hull_meV_per_atom": 85, "cohesive_energy_eV_per_atom": 3.33, "band_gap_eV": 0.0, "states_at_fermi_level_per_eV_per_atom": 0.31, "unenhanced_sommerfeld_coefficient_mJ_per_K2_per_mol_of_atoms": 0.73, "density_g_per_cm3": 14.31, "volume_Å3_per_atom": 20.48, "magnetic_order": "none", "formation_energy_with_spin_orbit_eV_per_atom": 0.023, "band_gap_with_spin_orbit_eV": 0.0, "states_at_fermi_level_with_spin_orbit_per_eV_per_atom": 0.32, "dimensions_of_bonding": 3, "is_polar": false, "nearest_neighbours_Å": {"Ag–Au": 2.73, "Au–Sn": 2.74, "Au–Au": 2.78}, "neighbours": {"Ag": "8 Au at 2.73 to 2.95 Å and 2 Sn at 3.26 Å", "Au1": "2 Ag at 2.73 Å, 6 Au (2 at 2.78, 2 at 2.80 and 2 at 2.90 Å) and 2 Sn at 3.18 Å", "Au2": "6 Au (5 at 2.78 to 2.91 and 1 at 3.37 Å), 2 Sn at 2.78 and 2.82 Å and 1 Ag at 2.83 Å", "Au3": "7 Au at 2.78 to 3.03 Å, 1 Sn at 2.84 Å and 1 Ag at 2.95 Å", "Au4": "2 Sn at 2.74 and 2.81 Å and 6 Au at 2.78 to 3.01 Å", "Au5": "8 Au at 2.78 to 3.36 Å, 1 Ag at 2.91 Å and 1 Sn at 3.29 Å", "Sn": "7 Au (5 at 2.74 to 2.84 and 2 at 3.18 to 3.29 Å) and 1 Ag at 3.26 Å"}, "shortest_distances_of_other_pairs_Å": {"Sn–Sn": 3.57}, "lowest_mixture_of_other_formulas": [{"formula": "AgAu8", "space_group": "I4/mmm", "share_of_atoms": 0.6, "formation_energy_eV_per_atom": -0.028, "structure_is_from": "Alexandria"}, {"formula": "AuSn", "space_group": "P6_3/mmc", "share_of_atoms": 0.333, "formation_energy_eV_per_atom": -0.13, "structure_is_from": "the Materials Project"}, {"formula": "AgAu3", "space_group": "Pm-3m", "share_of_atoms": 0.067, "formation_energy_eV_per_atom": -0.06, "structure_is_from": "the Materials Project"}], "energy_above_that_mixture_meV_per_atom": 85}, "notes_on_the_results": {"notes": ["DFT reaches this structure both by itself and after a learned potential has taken the relaxation's first steps. No distortion of lower symmetry was looked for, except any that an order of spins or orbitals brings, so the crystal may be unstable against one.", "No lower state came from starting with parallel spins."]}, "run_times": {"relaxation_and_ground_state": ["The learned potential PET-MAD, first guess at the structure, which DFT may not use (12 atoms): 12 s on 4 vCPUs (AMD EPYC).", "r²SCAN single point, 2 runs (12 atoms, 45 k-points, spin-polarised): 36 to 41 s each on 4 vCPUs (Intel Xeon).", "r²SCAN single point, 4 runs (12 atoms): from 8 s (140 k-points, light settings) to 34 s (420 k-points) on 16 vCPUs (Intel Xeon), summing to 94 s.", "r²SCAN relaxation, 3 runs (12 atoms): from 12 s (168 k-points, 5 steps) to 3.3 min (420 k-points, 8 steps) on 16 vCPUs, summing to 3.9 min.", "r²SCAN single point with band energies (12 atoms, 175 k-points, bands at 466 k-points): 26 s on 16 vCPUs (Intel Xeon).", "r²SCAN single point with density of states (12 atoms, 96 k-points, 768-point k-mesh for the density of states): 25 s on 16 vCPUs (Intel Xeon).", "r²SCAN+SOC single point with density of states (12 atoms, 96 k-points, 768-point k-mesh for the density of states): 2.3 min on 16 vCPUs (Intel Xeon).", "Together these used 2.4 vCPU-hours."]}}